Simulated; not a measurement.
{"formula": "Mg4RhCu", "space_group": "P4/mmm", "property": "Bader charges", "method": {"name": "r²SCAN, with Bader's analysis of the density", "program": "our DFT code", "known_error": "In our tests on over 100 crystals, our DFT code's and VASP's mean charges of an element differed by 0.01 e in the median, and by about 0.3 e at most, in perchlorates, where our DFT code's match a calculation with all the electrons."}, "notes": ["Sites are numbered by element in the order of the structure's list, and are given only where an element's atoms differ by 0.05 e or more.", "A Bader charge is not an oxidation state: in a salt it's usually smaller, and in an alloy it also counts how the atoms share the space.", "Our own script averages the atoms' charges, and gives any maximum of the density on a bond between two like atoms of a non-metal or metalloid to those atoms.", "Electrons between the atoms, as in an electride, count as an atom's unless the density has a maximum there."], "values": {"mean_charges_e": {"Mg": 1.42, "Rh": -3.1, "Cu": -2.6}, "charges_of_unlike_sites_e": {"Mg1": 1.38, "Mg2": 1.47}, "mean_basin_volumes_Å3": {"Mg": 7.3, "Rh": 38.3, "Cu": 35.1}}, "structure": {"cell": {"a": 3.193, "c": 10.076}, "sites": [["Mg", "2g", 0, 0, 0.3506], ["Mg", "2h", 0.5, 0.5, 0.1407], ["Rh", "1a", 0, 0, 0], ["Cu", "1d", 0.5, 0.5, 0.5]], "relaxed_in": "r²SCAN", "starting_structure": "a calculated one from the Alexandria database"}, "ground_state": {"method": "r²SCAN", "program": "our DFT code", "energy_above_hull_meV_per_atom": 40, "magnetic_order": "none"}, "notes_on_the_results": {"notes": ["The remaining notes are on the crystal's structure and ground state.", "The crystal lies 40 meV per atom above another structure of this formula, one built by analogy with a form of Mg₄PdCu, in space group I422."]}, "run_times": {"this_property": ["Our DFT code, r²SCAN single point with Bader charges (6 atoms, 864 k-points): 14 s on 4 vCPUs (AMD EPYC)."]}}